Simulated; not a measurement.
{"compound": "Fe(C5F5)(C5H5)", "formula": "C10H5F5Fe", "g_per_mol": 276.0, "ligands_with_charges_guessed_from_their_bond_lengths": {"C5F5": "Fc1c(F)c(F)[c-](F)c1F, bound by 5 C", "C5H5": "c1cc[cH-]c1, bound by 5 C"}, "crystal": "The start is a measured structure (at 100 K, Sünkel et al., 2015, doi:10.1021/ja511588p; COD 4123184). As it's used here, it's in P2_1/m and is made of molecules, with 2 C10H5F5Fe in a primitive cell.", "method": "Plane-wave PAW DFT in VASP 6.6.1, at 520 eV, without spin–orbit coupling. rev-vdW-DF2 relaxed the crystal, with its cell and in its starting symmetry unless a mode at Γ proved clearly unstable, and the free molecule. r²SCAN-D4, r²SCAN+rVV10 and, in all but the dearest crystals, PBE0-D4 are single points on those structures. The compound is taken to stay this crystal and to evaporate whole: melting, other crystal forms, the loss of a ligand and decomposition weren't calculated, so a value doesn't show that it can be sublimed. Each molecule is in a cube that keeps it over 9 Å from its images, with a dipole correction. The crystal's k-mesh is 3×3×2 for its energies, in a primitive cell of 6.6×7.0×10.6 Å. PBE0's exact exchange is cut off at 7 Å in both phases. No larger or smaller molecule was tried in the vapour. Every method shares rev-vdW-DF2's harmonic vibrations. The crystal has no thermal expansion or disorder, which overstates the entropy of sublimation and the pressure. The gas is ideal, with one conformer and any mirror image. Above its melting point the real pressure is the liquid's, which is lower. The vibrations come from finite differences, of 0.007 Å in the gas and 0.007 Å in the crystal, in a cell of 168 atoms at one k-point, with Phonopy and no dipole–dipole correction. Imaginary modes count as real, and none as under 8 cm⁻¹. By our own approximation, each group that can turn has a weak further spring, so that its entropy tends to a free rotor's and doesn't grow without limit.", "known_errors": ["In a check against measurements, rev-vdW-DF2 met our marks for enthalpies and temperatures, but missed our mark for changes between like compounds. They're mostly halides, carbonyls, cyclopentadienyls and β-diketonates, with no amide or alkoxide. Some vibrations, single points and gases' shapes were redone after its first scores.", "On 69 measured crystals the enthalpy's mean error was 13% in rev-vdW-DF2, 13% in r²SCAN-D4, 19% in r²SCAN+rVV10 and 11% in PBE0-D4, with biases of +8%, +3%, +17% and +3%. Part of that is the measurements', as two of one compound differ by 13% on average, in the 39 that have several. In rev-vdW-DF2 the change between 92 like pairs was off by 14 kJ/mol (81% of its mean size), with the right sign in 40 of the 53 changes of 10 kJ/mol or more.", "On 29, the kelvins at which a measured pressure is reached were off by 8%, 12%, 8% and 12%, in that order of methods, and the pressures by a mean 1.0, 1.6, 1.0 and 1.7 powers of ten. For the 16 metal-organics, hypothetical packings included, log10 of the calculated pressure over the measured one averaged +1.2, +1.9, +0.1 and +2.4, and 9 M(acac)3's entropies of sublimation were 12 to 20% too high, which r²SCAN+rVV10's high enthalpies offset.", "Hypothetical packings were off by 24% in 25 enthalpies and 15% in 6 temperatures, in rev-vdW-DF2. The worst temperature, ZrBr4's, was off by -44%.", "A second DFT program, our DFT code, repeated 44 early crystals' static energies on the same structures. It differed by a mean 1.5% in r²SCAN+rVV10, but was always lower in rev-vdW-DF2: by 4 to 7% for compounds with carbon, and by up to 18% for halides.", "In small crystals, 680 eV (six tested) or finer grids (five) moved the static energies by 0.6% at most. Another 3 Å on the least vacuum and the mesh's least repeat (eleven) moved them by up to 0.3%, or 2% in SbI3. A larger cell for the vibrations moved six crystals' entropies by up to 1.6%, and their lowest optical modes by up to 7%, but in 39 whose first cell had forces of over 0.04 eV/Å it moved the entropy by up to 6%, and in 17 of those a low mode by 10 to 58%. ", "For a random 30 early molecules of over 35 atoms, a longer search of the gas's shapes, from another seed, gained at most 0.6 kJ/mol (0.3% of the static energy). "], "spin": {"net_unpaired_electrons": "0", "about": "No other spin of the crystal's own molecule was calculated."}, "sublimation": [{"change": "Fe(C5F5)(C5H5), crystal → Fe(C5F5)(C5H5), gas", "static_energy_kJ_per_mol": {"rev-vdW-DF2": 80.2, "r²SCAN-D4": 74.3, "r²SCAN+rVV10": 90.4, "PBE0-D4": 67.6, "range": "22.8 kJ/mol, 29% of their mean size"}, "enthalpy_at_298_K_kJ_per_mol": {"rev-vdW-DF2": 75.0, "r²SCAN-D4": 69.1, "r²SCAN+rVV10": 85.2, "PBE0-D4": 62.4, "range": "22.8 kJ/mol, 31% of their mean size"}, "entropy_at_298_K_and_1_bar_J_per_mol_K": 179, "zero_point_change_kJ_per_mol": -2.4}], "vapour_pressure_over_the_crystal": {"°C": [0, 25, 50, 100], "log10_Pa": {"rev-vdW-DF2": [0.0], "r²SCAN-D4": [1.1, 2.3, 3.2, 4.7], "r²SCAN+rVV10": [-1.9, -0.6, 0.6, 2.4], "PBE0-D4": [2.4, 3.4, 4.3, 5.6]}, "K_at_which_it_is_133_Pa_(1_Torr)": {"rev-vdW-DF2": 320, "r²SCAN-D4": 295, "r²SCAN+rVV10": 364, "PBE0-D4": 267, "range": "97 K, 31% of their mean size"}}, "parts_of_the_first_static_energy_kJ_per_mol": {"parting_the_rigid_molecules_in_rev-vdW-DF2": 80.6, "their_relaxing_in_the_gas_in_rev-vdW-DF2": -0.4, "the_D4_term_of_r²SCAN-D4": 43.0, "the_D4_term_of_PBE0-D4": 71.5}, "in_rev-vdW-DF2": {"mean_bonds_Å": {"measured": {"Fe–C": 2.027}, "relaxed_crystal": {"Fe–C": 2.024}, "gas": {"Fe–C": 2.023}}, "crystal": {"density_g_per_cm3": 2.021, "short_contacts_between_molecules_Å": {"C···C": 3.35, "F···H": 2.51, "F···C": 3.12, "Fe···F": 4.03}, "lowest_optical_modes_at_Γ_cm-1": "22 32 36 48 54 61 63 63 70 83 100 114", "space_group": "P2_1/m", "hall_symbol": "-P 2yb", "cell_Å_and_degrees": [6.589, 10.584, 6.952, 90.0, 110.702, 90.0], "fractional_sites": "Fe 0.9940 0.2500 0.7221; F 0.8801 0.2500 0.1131; F 0.7841 0.0189 0.8393; F 0.6236 0.1082 0.3976; C 0.3119 0.2500 0.9155; C 0.2668 0.1404 0.7858; C 0.1935 0.1823 0.5762; C 0.8194 0.2500 0.9053; C 0.7733 0.1406 0.7759; C 0.6983 0.1825 0.5668; H 0.3657 0.2500 0.0826; H 0.2797 0.0428 0.8374; H 0.1419 0.1221 0.4404"}, "gas": {"Fe(C5F5)(C5H5)": {"search": "The learned potential OrbMol-v2 relaxed 16 shaken starts, with any groups turned, and no other isomer tried. DFT relaxed the shape that it has in the crystal's start, and the potential's lowest. They ended within 0.3 kJ/mol. One ring was then turned halfway to its next atom and it was relaxed again, which gained under 0.3 kJ/mol, if anything.", "ligand_atoms_at_bonding_distance": "Fe has 10 C", "dipole_D": 2.07, "symmetry_within_0.3_Å": {"symmetry_number": 5}, "lowest_modes_cm-1": "32 96 96 170 170 176 225 225 225 225 329 329", "structure_Å": "Fe 0.522 -0.002 0.041; F -1.107 -2.542 -0.424; F -0.930 -0.462 -2.606; F -1.307 -1.104 2.223; F -1.020 2.263 -1.307; F -1.254 1.866 1.678; C 2.104 0.875 1.005; C 2.079 -0.534 1.264; C 2.215 1.063 -0.410; C 2.174 -1.216 0.008; C 2.258 -0.229 -1.027; C -1.045 -1.204 -0.242; C -0.961 -0.217 -1.277; C -1.140 -0.522 1.015; C -1.004 1.076 -0.660; C -1.114 0.887 0.756; H 2.015 1.663 1.750; H 1.967 -1.002 2.239; H 2.224 2.019 -0.929; H 2.146 -2.293 -0.137; H 2.305 -0.426 -2.095"}}}, "run_times": ["r²SCAN single point on a molecule, to choose its spin, in VASP (21 atoms): 72 s on 16 vCPUs (AMD EPYC).", "rev-vdW-DF2 relaxation of a crystal and its cell in VASP (42 atoms): 464 s on 16 vCPUs (AMD EPYC).", "rev-vdW-DF2 force constants of a crystal by finite differences in VASP, 2 runs (168 atoms): 3,683 to 4,207 s each on 16 vCPUs (AMD EPYC).", "phonons and free energies from the force constants, in Phonopy (42 atoms): 3 s on 4 vCPUs (AMD EPYC).", "single points on a crystal, up to r²SCAN+rVV10, in VASP (42 atoms): 229 s on 16 vCPUs (AMD EPYC).", "single points on a crystal, up to PBE0, in VASP (42 atoms): 5,381 s on 16 vCPUs (AMD EPYC).", "rev-vdW-DF2 single point on a molecule in its crystal's shape, in VASP (21 atoms): 145 s on 16 vCPUs (AMD EPYC).", "a search of a molecule's shapes, with the learned potential OrbMol-v2 (21 atoms): 44 s on 8 vCPUs (AMD EPYC).", "rev-vdW-DF2 relaxation of a molecule in VASP, 3 runs (21 atoms): 383 to 829 s each on 16 vCPUs (AMD EPYC, Intel Xeon).", "rev-vdW-DF2 force constants of a molecule by finite differences in VASP (21 atoms): 820 s on 16 vCPUs (AMD EPYC).", "single points on a molecule, up to r²SCAN+rVV10, in VASP (21 atoms): 202 s on 16 vCPUs (AMD EPYC).", "single points on a molecule, up to PBE0, in VASP (21 atoms): 235 s on 16 vCPUs (AMD EPYC)."]}